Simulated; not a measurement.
{"material": "amorphous SiO₂/largely crystalline HfO₂ with an oxide layer of 50% Mo and 50% Ti", "family": "dipole layers between amorphous silica and largely crystalline hafnia", "design": {"dopant": "Mo", "codopant": "Ti", "share": 50}, "added_cations_1e14_per_cm2": {"Mo": 3.63, "Ti": 3.63}, "method": "Learned potentials made this structure. NEP89 quenched the two films, and PET-MAD relaxed them, and then, with every mass set to 25 u, melted the middle of the stack at 5000 K, held it at 3200 K for 4.5 ps, cooled it to 1400 K in 9 ps and then to 100 K, and relaxed it. r²SCAN at 500 eV (PAW, Γ point, dipole correction) then relaxed it for up to 12 steps, towards 0.12 eV/Å. Atoms tagged 0 stayed where the potentials put them, and those tagged 2 moved as one body. The undoped stacks' and crystalline oxides' values were calculated beforehand in the DFT code, with the same PAW files. A threshold shift is the vacuum step of a blank, which is the same stack with a layer of HfO₂, less this stack's.", "check_against_measurements": "This method missed its check: for six elements, differences between mean shifts were 0.32 V off, where 0.25 was allowed and predicting no change gives 0.44. That supports a large change's direction, and not its size. The other quantities are unchecked. No measured shift was compared for Mo. Measured with Ti alone, in other stacks: about +0.25 V for 1 nm of its oxide (Maeng et al., Applied Physics Letters 96, 082905, 2010).", "limits": "There is no silicon channel, gate metal or fixed charge, and the layer was put at the interface by hand. The potentials have no explicit long-range electrostatics. PET-MAD's energies favour large dipoles more than r²SCAN's do, so it probably exaggerates differences between layers. The slab's free faces can set its gap. The melt's height is fixed by an assumed volume for each oxide, which the added thickness mostly repeats.", "note": "This is one small glass. Its step scatters from glass to glass by 0.6 to 1.2 V, depending on the layer, so only the mean of many is a prediction. A state's shares are as the DFT code divides it among the atoms, and another division would give other shares.", "zero_of_the_shifts": "The blank only adds HfO₂ to HfO₂, which should shift nothing, yet its vacuum step lies 0.26 ± 0.05 V from that of the stack with no layer, for an unknown cause. So the zero of these shifts is unsure by about that much, and those from the blank were mostly more negative than the measured ones.", "threshold_shift_of_all_cells_V": {"mean": -0.268, "standard_error": 0.067, "cells": 127, "mean_from_the_stack_with_no_layer": -0.002}, "r2SCAN": {"vacuum_step_hafnia_less_silica_eV": -1.025, "slab_gap_eV": 1.796, "highest_filled_state_shares": {"O": 0.95, "Si": 0.0, "Hf": 0.04, "Ti": 0.0, "Mo": 0.0}, "lowest_empty_state_shares": {"O": 0.38, "Si": 0.02, "Hf": 0.0, "Ti": 0.02, "Mo": 0.58}, "threshold_shift_V": -0.601, "largest_force_left_eV_per_angstrom": 0.313, "dopants": {"Mo": {"effective_coordination_number": 4.05, "oxygen_bond_angstrom": 1.79, "share_of_its_oxygens_on_Si": 0.29, "share_of_its_oxygens_on_Hf": 0.35}, "Ti": {"effective_coordination_number": 4.39, "oxygen_bond_angstrom": 1.88, "share_of_its_oxygens_on_Si": 0.33, "share_of_its_oxygens_on_Hf": 0.44}}, "Si_O_Si_bridges": 42, "oxygens_on_one_Si": 12, "O_O_bonds": 0}, "structure_from_the_learned_potentials": {"cell_angstrom": [10.5, 10.5, 30.0], "elements": "O Si O O O O O O O O O O O Si Si Si O O Si Si O O O O Si Si O Si Si O Si O Si O O O O Si O Si Si O O O Si O O O O O Si O O O O O O O Si O Si O Si O O Si Si Si Si O O O O Hf O O O Hf O O O Hf O O Hf O O Hf Hf O O Hf O O O O Hf O O O O Hf Hf O Hf O Hf Hf O Hf O O O Hf O O Hf O O Hf O O O Hf Hf O Hf O O O O Hf Hf O O Hf O O O O O Hf O O O Ti O Mo Mo O O O O O O O O O Mo O O O O O O Ti Ti O Ti O O Mo", "tags": "1001100011101111001100100000111001101100011111010110100111100001110011001211212221112211222111111221212222212112122211212211211122122112211122211111111111111111111111111111", "positions_angstrom": [[7.108, 8.463, 12.271], [8.002, 7.991, 6.156], [7.133, 3.147, 7.527], [8.256, 6.221, 9.344], [1.525, 6.244, 10.857], [8.863, 3.274, 5.619], [6.727, 7.056, 5.77], [1.797, 2.548, 8.606], [10.276, 7.227, 12.54], [6.88, 7.448, 14.633], [3.566, 7.844, 9.962], [3.029, 1.208, 6.692], [3.403, 10.253, 10.691], [7.472, 8.729, 13.82], [9.286, 3.767, 12.798], [5.499, 6.56, 14.386], [7.755, 9.486, 5.494], [6.931, 1.698, 5.27], [5.441, 5.62, 11.385], [3.199, 8.485, 14.855], [6.109, 5.636, 7.902], [7.339, 0.576, 7.631], [9.931, 1.991, 10.5], [2.779, 5.827, 8.508], [5.842, 5.8, 6.315], [6.678, 1.872, 8.398], [9.803, 2.257, 8.075], [6.895, 0.259, 6.072], [4.332, 9.268, 9.784], [4.248, 7.546, 14.045], [0.633, 5.903, 12.167], [10.271, 7.116, 8.287], [10.006, 3.238, 6.756], [2.463, 5.756, 16.434], [0.51, 0.956, 16.432], [5.298, 10.439, 6.074], [6.364, 4.562, 10.477], [8.37, 1.744, 10.946], [10.113, 4.796, 7.202], [2.876, 5.554, 6.908], [8.895, 7.682, 8.946], [7.235, 2.042, 9.862], [8.513, 4.557, 14.018], [3.584, 10.016, 14.332], [7.357, 9.34, 10.943], [1.315, 5.451, 13.576], [8.03, 8.326, 7.741], [3.884, 5.418, 10.998], [1.516, 6.285, 6.323], [5.55, 9.082, 19.706], [1.83, 0.004, 10.893], [4.183, 9.732, 8.24], [8.016, 0.251, 11.445], [0.881, 2.665, 6.107], [4.234, 6.1, 6.184], [8.648, 8.71, 10.147], [3.372, 8.368, 16.418], [5.912, 9.512, 10.19], [2.935, 6.345, 10.043], [3.01, 3.944, 6.715], [10.464, 6.344, 6.864], [6.355, 4.455, 5.5], [4.367, 0.51, 7.278], [10.037, 4.743, 11.773], [1.028, 0.32, 9.507], [6.723, 5.774, 9.397], [2.219, 2.569, 7.026], [7.271, 3.165, 5.914], [0.411, 1.807, 9.178], [5.96, 6.856, 10.398], [9.401, 7.14, 5.857], [5.075, 1.674, 8.18], [0.704, 2.143, 21.142], [9.256, 10.175, 24.302], [4.939, 4.294, 18.298], [0.518, 7.586, 21.113], [5.755, 8.711, 22.908], [9.165, 5.048, 20.72], [2.256, 0.934, 22.722], [2.256, 3.46, 22.91], [7.506, 0.968, 24.678], [8.798, 7.122, 17.632], [8.037, 5.236, 16.87], [10.164, 6.876, 16.06], [7.505, 7.593, 23.198], [4.004, 6.219, 24.669], [4.357, 7.028, 18.456], [1.961, 0.416, 20.528], [2.256, 10.176, 24.303], [4.007, 9.027, 24.729], [9.254, 0.929, 22.719], [6.823, 0.955, 17.2], [7.236, 2.173, 21.077], [0.085, 10.14, 20.926], [0.531, 4.79, 21.205], [6.845, 5.088, 20.309], [6.005, 7.054, 20.038], [4.006, 0.969, 24.673], [2.256, 8.71, 22.911], [1.653, 8.05, 14.444], [5.756, 6.186, 22.717], [2.331, 7.127, 20.324], [4.005, 2.344, 23.202], [9.255, 3.454, 22.913], [5.756, 4.928, 24.298], [7.502, 3.779, 24.728], [4.004, 7.595, 23.2], [2.104, 3.772, 20.586], [7.504, 9.027, 24.725], [4.153, 9.121, 18.111], [4.083, 3.38, 21.068], [0.507, 3.776, 24.728], [7.665, 7.568, 21.095], [5.756, 10.178, 24.302], [9.257, 8.706, 22.91], [0.503, 6.217, 24.678], [9.276, 1.409, 20.422], [3.961, 0.451, 20.792], [9.259, 6.178, 22.717], [5.75, 3.456, 19.984], [2.25, 6.183, 22.719], [4.006, 3.778, 24.728], [9.599, 8.886, 18.401], [9.346, 8.649, 20.469], [0.505, 7.589, 23.203], [2.279, 3.06, 16.883], [5.953, 0.312, 20.654], [2.434, 2.171, 19.337], [0.506, 9.026, 24.73], [7.505, 6.22, 24.67], [8.196, 2.785, 12.168], [2.255, 4.927, 24.301], [7.504, 2.342, 23.204], [9.175, 3.353, 19.823], [4.121, 7.273, 21.108], [0.506, 2.341, 23.202], [5.755, 3.461, 22.908], [3.176, 0.395, 17.426], [6.505, 10.03, 14.214], [10.42, 2.862, 13.588], [5.758, 0.935, 22.721], [9.256, 4.926, 24.302], [0.503, 0.966, 24.674], [8.152, 2.552, 16.171], [5.696, 5.7, 12.982], [4.143, 5.582, 17.322], [0.045, 4.255, 15.986], [8.811, 4.11, 15.802], [5.075, 0.651, 14.329], [2.463, 9.002, 19.471], [9.486, 6.4, 19.288], [8.302, 10.278, 16.385], [0.822, 0.151, 13.998], [5.55, 1.75, 15.633], [2.43, 5.368, 19.419], [1.042, 9.415, 11.766], [9.038, 9.066, 13.975], [5.901, 1.586, 18.978], [1.365, 1.71, 13.528], [7.013, 7.295, 18.323], [1.838, 1.434, 11.786], [0.501, 0.834, 18.866], [2.774, 2.136, 14.377], [5.096, 1.508, 12.894], [7.983, 10.187, 20.627], [1.079, 6.01, 15.38], [9.666, 0.072, 17.481], [5.666, 9.929, 17.106], [0.248, 8.764, 13.316], [8.503, 1.086, 18.477], [5.187, 5.743, 15.748], [1.865, 1.572, 17.568]]}, "structure_after_r2SCAN": {"cell_angstrom": [10.5, 10.5, 30.0], "elements": "O Si O O O O O O O O O O O Si Si Si O O Si Si O O O O Si Si O Si Si O Si O Si O O O O Si O Si Si O O O Si O O O O O Si O O O O O O O Si O Si O Si O O Si Si Si Si O O O O Hf O O O Hf O O O Hf O O Hf O O Hf Hf O O Hf O O O O Hf O O O O Hf Hf O Hf O Hf Hf O Hf O O O Hf O O Hf O O Hf O O O Hf Hf O Hf O O O O Hf Hf O O Hf O O O O O Hf O O O Ti O Mo Mo O O O O O O O O O Mo O O O O O O Ti Ti O Ti O O Mo", "tags": "1001100011101111001100100000111001101100011111010110100111100001110011001211212221112211222111111221212222212112122211212211211122122112211122211111111111111111111111111111", "positions_angstrom": [[7.104, 8.522, 12.184], [8.002, 7.991, 6.156], [7.133, 3.147, 7.527], [8.281, 6.212, 9.338], [1.563, 6.372, 10.79], [8.863, 3.274, 5.619], [6.727, 7.056, 5.77], [1.797, 2.548, 8.606], [10.342, 7.127, 12.63], [7.02, 7.584, 14.554], [3.617, 7.877, 9.936], [3.029, 1.208, 6.692], [3.347, 10.271, 10.726], [7.481, 8.888, 13.7], [9.483, 3.767, 12.759], [5.68, 6.658, 14.249], [7.755, 9.486, 5.494], [6.931, 1.698, 5.27], [5.49, 5.649, 11.348], [3.498, 8.69, 14.55], [6.109, 5.636, 7.902], [7.339, 0.576, 7.631], [9.932, 2.093, 10.5], [2.779, 5.827, 8.508], [5.842, 5.8, 6.315], [6.678, 1.872, 8.398], [9.803, 2.257, 8.075], [6.895, 0.259, 6.072], [4.311, 9.331, 9.804], [4.506, 7.676, 13.795], [0.789, 5.9, 12.124], [10.271, 7.116, 8.287], [10.006, 3.238, 6.756], [2.701, 6.306, 16.261], [1.013, 1.872, 15.938], [5.298, 10.439, 6.074], [6.367, 4.566, 10.435], [8.382, 1.826, 10.958], [10.113, 4.796, 7.202], [2.876, 5.554, 6.908], [8.895, 7.682, 8.946], [7.25, 2.095, 9.854], [8.804, 4.82, 13.836], [3.809, 10.156, 13.875], [7.362, 9.418, 10.881], [1.65, 5.475, 13.44], [8.03, 8.326, 7.741], [3.918, 5.484, 11.004], [1.516, 6.285, 6.323], [6.025, 9.571, 19.411], [1.775, 0.015, 11.039], [4.183, 9.732, 8.24], [8.034, 0.314, 11.403], [0.881, 2.665, 6.107], [4.234, 6.1, 6.184], [8.645, 8.748, 10.108], [3.747, 8.834, 16.111], [5.899, 9.605, 10.169], [2.982, 6.394, 10.019], [3.01, 3.944, 6.715], [10.464, 6.344, 6.864], [6.355, 4.455, 5.5], [4.367, 0.51, 7.278], [10.314, 4.649, 11.704], [1.003, 0.37, 9.636], [6.748, 5.776, 9.376], [2.219, 2.569, 7.026], [7.271, 3.165, 5.914], [0.41, 1.835, 9.204], [6.0, 6.88, 10.35], [9.401, 7.14, 5.857], [5.075, 1.674, 8.18], [1.258, 2.798, 20.704], [9.807, 10.829, 23.874], [5.519, 4.753, 18.102], [0.984, 8.241, 20.706], [6.307, 9.366, 22.481], [9.778, 5.771, 20.254], [2.807, 1.589, 22.294], [2.808, 4.114, 22.482], [8.058, 1.623, 24.25], [9.261, 7.827, 17.152], [8.336, 5.967, 16.585], [10.438, 7.436, 15.463], [8.056, 8.247, 22.77], [4.556, 6.873, 24.242], [4.973, 7.477, 18.053], [2.497, 0.924, 20.097], [2.808, 10.831, 23.875], [4.558, 9.681, 24.302], [9.805, 1.583, 22.291], [7.194, 1.496, 16.854], [7.873, 2.801, 20.687], [0.574, 10.799, 20.43], [1.262, 5.624, 20.562], [7.487, 5.668, 19.943], [6.534, 7.592, 19.674], [4.558, 1.623, 24.245], [2.808, 9.364, 22.483], [2.011, 8.107, 14.189], [6.308, 6.84, 22.289], [2.753, 7.502, 20.004], [4.557, 2.998, 22.775], [9.807, 4.109, 22.486], [6.307, 5.582, 23.871], [8.054, 4.433, 24.3], [4.556, 8.25, 22.772], [2.694, 4.265, 20.157], [8.056, 9.681, 24.297], [4.597, 9.509, 17.78], [4.63, 3.854, 20.707], [1.059, 4.43, 24.3], [8.239, 8.149, 20.682], [6.308, 10.832, 23.874], [9.809, 9.36, 22.482], [1.055, 6.871, 24.25], [9.795, 2.06, 20.016], [4.452, 0.879, 20.422], [9.811, 6.833, 22.29], [6.385, 4.008, 19.725], [2.802, 6.838, 22.292], [4.558, 4.432, 24.3], [10.094, 9.594, 17.895], [9.846, 9.284, 19.978], [1.057, 8.244, 22.776], [3.142, 3.723, 16.632], [6.45, 0.805, 20.28], [3.066, 2.66, 18.939], [1.058, 9.68, 24.302], [8.057, 6.874, 24.242], [8.276, 2.858, 12.204], [2.807, 5.582, 23.874], [8.056, 2.996, 22.776], [9.79, 4.037, 19.44], [4.581, 7.763, 20.687], [1.058, 2.995, 22.774], [6.307, 4.115, 22.48], [3.616, 0.877, 17.004], [6.546, 10.211, 14.054], [10.527, 2.847, 13.631], [6.31, 1.589, 22.293], [9.807, 5.581, 23.874], [1.055, 1.621, 24.246], [8.312, 3.251, 16.141], [5.869, 5.716, 12.911], [4.401, 5.889, 17.245], [0.32, 4.76, 15.935], [9.088, 4.714, 15.656], [5.187, 0.951, 14.056], [2.936, 9.441, 19.129], [10.06, 7.085, 18.766], [8.774, 11.06, 15.921], [0.958, -0.003, 14.203], [5.858, 2.071, 15.285], [3.161, 5.808, 18.911], [1.003, 9.365, 11.856], [9.041, 9.222, 13.856], [6.416, 2.122, 18.694], [1.439, 1.634, 13.866], [7.575, 8.018, 18.017], [1.731, 1.333, 12.061], [1.085, 1.499, 18.336], [3.075, 2.059, 14.3], [5.316, 1.724, 12.582], [8.484, 10.787, 20.215], [1.433, 6.357, 15.103], [10.143, 0.797, 17.022], [6.13, 10.405, 16.888], [0.262, 8.687, 13.421], [9.011, 1.688, 18.112], [5.32, 5.878, 15.597], [2.5, 2.222, 17.144]]}, "run_times": ["melt and quench of 2 cells with the learned potential PET-MAD, 64 runs (172 atoms): 2,129 to 6,232 s each on 4 vCPUs (AMD EPYC, Intel Xeon).", "r²SCAN relaxation, 128 runs (172 atoms): 163 to 1,168 s each on 16 vCPUs (AMD EPYC, Intel Xeon).", "HSE06 single point, 4 runs (172 atoms): 788 to 1,011 s each on 16 vCPUs (AMD EPYC)."]}